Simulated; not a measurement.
{"formula": "BaAu2BiSb", "space_group": "P4/nmm", "property": "optical response and colour of a metal", "method": {"name": "r²SCAN+rVV10", "program": "dft", "known_error": "In our tests on 21 metals, its reflectance near 633 nm missed the measured one by 4 percentage points in the median, but by 19 to 28 in copper, TiN and AuAl₂, and in an earlier test by 38 in VN."}, "notes": ["The spectrum is that of independent particles, without local fields or spin–orbit coupling. The free electrons' damping isn't calculated, but taken as 0.1 eV. The transitions between bands are smeared by 0.1 eV, and their lifetimes, which would smooth peaks and dips, are left out.", "A reflectance is a flat surface's at normal incidence, and the colour is that of its mirror reflection in daylight. They and ε are means over polarisations. The film is free-standing and has that mean ε, and the sunlight is AM1.5G. The sphere is far smaller than the wavelength, and a value for a range is a mean over photon energy.", "r²SCAN+rVV10 puts the filled d bands of Au too high, so any transitions from them begin too low, in a true metal by some tenths of an eV.", "The lowest plasmon is taken as the first energy at which ε₁ rises through zero with an ε₂ under 2, or under 5 if that zero is sharp. The strongest peak of energy loss can lie far higher. Over 8 eV ε₁ often grazes zero, so the plasmon can be many eV wide, and another zero could have counted. Its energy hasn't been tested against measurement."], "caution": "The crystal's structure or ground state is in some doubt; see the notes after the results.", "values": {"unscreened_plasma_energy_of_free_electrons_eV": 4.24, "least_unscreened_plasma_energy_over_polarisations_eV": 2.42, "polarisation_of_plasmon_and_onset": "across c", "lowest_plasmon_eV": 11.03, "interband_onset_eV": null, "reflectance_percent": {"450 nm": 49, "550 nm": 50, "633 nm": 50, "650 nm": 50}, "permittivity_at_633_nm": {"ε1": 3.8, "ε2": 18}, "interband_ε2": {"0.5 eV": 23, "0.75 eV": 24, "1 eV": 17, "1.25 eV": 16, "1.5 eV": 15, "2 eV": 18, "3 eV": 14, "5 eV": 7.5}, "colour_CIELAB": {"L*": 76, "a*": 0, "b*": 0, "C*": 0}, "sunlight_absorbed_by_an_opaque_piece_percent": 47, "daylight_through_a_10_nm_film_percent": 26, "width_of_hyperbolic_range_eV": 0.0, "absorption_of_a_small_sphere_in_water_um2_per_um3": {"400 to 700 nm": 16, "700 to 1350 nm": 6.7}, "mean_interband_ε2_from_800_to_2500_nm": 19}, "structure": {"origin_choice": 2, "cell": {"a": 4.908, "c": 11.358}, "sites": [["Ba", "2c", 0.25, 0.25, 0.2299], ["Au", "2a", 0.75, 0.25, 0], ["Au", "2c", 0.25, 0.25, 0.644], ["Bi", "2b", 0.75, 0.25, 0.5], ["Sb", "2c", 0.25, 0.25, 0.8785]], "relaxed_in": "r²SCAN+rVV10", "starting_structure": "a calculated one from the Open Quantum Materials Database"}, "ground_state": {"method": "r²SCAN+rVV10", "program": "dft", "energy_above_hull_meV_per_atom": 5, "magnetic_order": "none"}, "notes_on_the_results": {"notes": ["The free electrons' plasma energy is 4.24 eV (4.9 across c and 2.4 along c). The plasmon is given for light polarised across c, where the crystal conducts best. That polarisation's ε₁ first rises through zero at 1.75 eV, but with an ε₂ of 16 that is too damped to count as a plasmon. The lowest zero that is sharp, or has little loss, is the plasmon at 11.03 eV.", "For light polarised across c, the ε₂ of the transitions between bands is already over 1 at 0.3 eV, the lowest energy that is looked at, so no onset is given. A clear window, in which it stays under 1 just above the plasmon, is looked for only where the plasmon lies under 5 eV.", "The absorption of a small sphere of it in water has no strong, clear peak between 0.5 and 5 eV, but rises to 68 μm² per μm³ by 5 eV. The sphere's plasmon needs ε₁ near −3.5 and a small ε₂.", "From 0.74 eV to 1.74 eV, ε₁ is negative for one polarisation and positive for another, and that is the widest of several such stretches. But to count as hyperbolic it has to be larger in size than ε₂ in both, and no such range is 0.05 eV wide. Within that stretch it comes nearest at 1.05 eV, where ε is −8.9 + 22i across c and 5.2 + 13i along c.", "The remaining notes are on the crystal's structure and ground state.", "The crystal lies 5 meV per atom above another structure of this formula, one from OQMD in space group P2_1/m."]}, "run_times": {"this_property": ["r²SCAN+rVV10 single point with independent-particle optics (10 atoms, 256 k-points, 128-point k-mesh for the optics, 165 bands, k·p interpolation between the k-points): 2.2 min on 4 vCPUs (AMD EPYC)."]}}